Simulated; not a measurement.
{"about": "The threshold displacement energy is the least kinetic energy that one atom of a crystal has to be given for a defect to be left behind. It decides which ions and electrons damage the crystal in plasma etching, ion implantation and electron microscopy, and it depends strongly on the direction of the kick.", "case": "O, bonded to 4 Al, in Al2O3 (corundum structure), kicked in one direction (about 3° off the line of one of its bonds, away from that neighbour, 45° from pointing at a bonded neighbour)", "series": ["Displacing O, bonded to 4 Al, in Al2O3 (corundum structure), as the kick's direction (indexed in hexagonal axes) changes", "Displacing an atom X, bonded to 4 A, in crystals A2X3 of the corundum structure, with the kick's direction fixed (about 3° off the line of one of its bonds, away from that neighbour, 45° from pointing at a bonded neighbour), as the crystal changes"], "method": "Born–Oppenheimer molecular dynamics in r²SCAN, in VASP (plane waves to 400 eV, the PAW files Al_GW, O_GW_new, the Γ point alone, no spin, and Gaussian smearing of 0.1 eV), in a cell of 190 atoms at the lattice constants of r²SCAN. One atom of the relaxed crystal is given the kick, and our own velocity Verlet integrator moves the atoms on VASP's forces. Friction on the half of the atoms that lie farthest from the kick stands in for the rest of the crystal. A trajectory ends once every atom is back on a site of its own element, though not necessarily its first one, or once the damage has stopped changing. What is left is then relaxed, and counts as damage if an atom is still out of place and the cell lies over 0.5 eV above the perfect one. The kick is raised in strides of 20%, or more while no atom gets far, and the first stride that leaves damage is halved. Where an atom first went over 1.8 bonds and came back, at under two thirds of the threshold, the kicks 9.5% on either side are tried too.", "limits": "The nuclei are classical and start at rest, with no thermal or zero-point motion, which would blur the threshold. The electrons stay in their lowest state without spin, so excited states and doping play no part. The cell as a whole is neutral, though a vacancy and an interstitial in it can take opposite charges. Damage counts as lasting if it's still there at the end, however small the barrier to its healing, so much of it may not survive at room temperature. A stronger kick doesn't always leave more damage, and a narrow window of damage can be missed between the kicks that were tried, or below them.", "tests_of_the_method": "The cell's size, the friction and the rules for ending a trajectory were tested without DFT, on 180 thresholds in eight classical models of Si, diamond, SiC, GaN, CdTe, quartz and MgO, against longer runs in cells of about 4,000 atoms with no friction, and with the damage relaxed in both. Of the thresholds for any damage, 60% were the same and 86% within 20%, but 8% differed by over a factor of 1.5, and those for a vacancy and an interstitial did about as well. In the same models a search in steps of 9.5% found a lower window of damage in a tenth of the cases, a median 30% lower. The PAW files' errors at short range are from two free atoms' energy in r²SCAN, in VASP at 400 eV, less that with all electrons, in PySCF. Of 24 relaxed vacancy–interstitial pairs that were drawn at random (in Al2O3, AlN, GaAs, Ge, MgO, Si3N4, SiC, SiGe, SiO2), and run for 0.5 ps at about 250 K, 24 lasted. ", "lab_check": "In oxides this method missed its check against measurements. It sets r²SCAN's least threshold for a vacancy and an interstitial, over 10 to 16 directions, against one study's least threshold for each atom, as measured by irradiation with electrons: Al in Al2O3, 16.4 against 18 eV (−9%, Radiation Effects 74, 181 (1983)); O in Al2O3, 21.6 against 76 eV (−72%, Radiation Effects 74, 181 (1983)); O in MgO, 19.7 against 49 eV (−60%, J. Chem. Phys. 90, 807 (1989)). Other measurements for O in Al2O3 run from 40 to 90 eV. The median error is 60%, against a pass mark of 25%. Of the 3 pairs whose measured values differ by a factor of 1.5 or more, 3 are in the right order, against a mark of 80%, and the error in their log ratios is 81% of those ratios' size, against a mark of 50%. That is 3 of the 6 atoms that were planned, and the rest were left out for their cost and their little use in chips. Our damage may be among any element and has to last only a picosecond or less, whereas a measurement is put down to one element, and sees only defects that last far longer. The cause of the miss isn't known. These lowest pairs were each run for 0.5 ps at about 280 K and at 890 K. That of O in Al2O3 healed in one of its two runs, but the next lowest, at 23.7 eV, lasted, as did the other two.", "crystal_in_r²SCAN": {"name": "Al2O3 (corundum structure)", "axes_in_which_directions_are_indexed_Å": {"a": [4.753, 0.0, 0.0], "b": [-2.376, 4.116, 0.0], "c": [0.0, 0.0, 12.973]}, "volume_per_atom_Å³": 8.46, "masses_Da": {"Al": 26.98, "O": 16.0}, "shortest_distance_between_the_supercell's_images_Å": 12.7, "the_struck_atom's_bonds_Å": {"Al": [1.85, 1.85, 1.97, 1.97]}, "the_struck_atom's_Bader_charge": -1.68, "mean_Bader_charges": {"Al": 2.52, "O": -1.68}}, "direction": {"name": "about 3° off the line of one of its bonds, away from that neighbour, 45° from pointing at a bonded neighbour", "unit_vector": [-0.505, -0.708, 0.493], "atoms_near_its_line": [{"element": "Al", "ahead_Å": 0.92, "aside_Å": 1.61}, {"element": "Al", "ahead_Å": 1.39, "aside_Å": 1.39}, {"element": "O", "ahead_Å": 2.0, "aside_Å": 1.54}, {"element": "O", "ahead_Å": 2.31, "aside_Å": 1.23}, {"element": "Al", "ahead_Å": 4.16, "aside_Å": 1.17}, {"element": "O", "ahead_Å": 4.5, "aside_Å": 1.0}]}, "threshold_displacement_energy_in_r²SCAN": {"for_any_lasting_damage": {"eV": 34.2, "between_eV": [32.6, 35.7]}, "for_a_vacancy_and_an_interstitial": {"eV": 34.2, "between_eV": [32.6, 35.7]}, "about": "Each is the middle of the two kicks that it lies between. The second needs an empty site: one that is left over when as many sites as possible are each given an atom of their own, within 0.8 of their shortest bond, or 0.65 for an atom of another element that has a nearer site. The second is usually sought up to three times the first, or 153 eV. The first also counts switched bonds and swapped atoms, if they cost over 0.5 eV. Either counts damage among any of the crystal's elements, and not only the struck one."}, "kicks_tried_in_r²SCAN": [{"kick_eV": 11.9, "outcome": "no damage: the crystal healed", "farthest_move_of_the_struck_atom_Å": 1.19, "most_kinetic_energy_of_another_atom_eV": 1.4, "fs": 49, "steps": 23, "drift_in_energy_as_percent_of_the_kick": 1.5}, {"kick_eV": 17.2, "outcome": "no damage: the crystal healed", "farthest_move_of_the_struck_atom_Å": 1.53, "most_kinetic_energy_of_another_atom_eV": 2.2, "fs": 73, "steps": 34, "drift_in_energy_as_percent_of_the_kick": 1.6}, {"kick_eV": 20.6, "outcome": "no damage: the crystal healed", "farthest_move_of_the_struck_atom_Å": 1.77, "most_kinetic_energy_of_another_atom_eV": 2.7, "fs": 79, "steps": 39, "drift_in_energy_as_percent_of_the_kick": 1.2}, {"kick_eV": 24.8, "outcome": "no damage: the crystal healed", "farthest_move_of_the_struck_atom_Å": 2.25, "most_kinetic_energy_of_another_atom_eV": 3.1, "fs": 96, "steps": 48, "drift_in_energy_as_percent_of_the_kick": 0.8}, {"kick_eV": 29.7, "outcome": "no damage: the crystal healed", "farthest_move_of_the_struck_atom_Å": 3.25, "most_kinetic_energy_of_another_atom_eV": 2.9, "fs": 115, "steps": 68, "drift_in_energy_as_percent_of_the_kick": 0.6}, {"kick_eV": 32.6, "outcome": "no damage: the crystal healed, after 2 O atoms had changed places", "farthest_move_of_the_struck_atom_Å": 4.38, "most_kinetic_energy_of_another_atom_eV": 2.7, "fs": 249, "steps": 110, "drift_in_energy_as_percent_of_the_kick": 0.4}, {"kick_eV": 35.7, "outcome": "damage (empty sites: 1 O; atoms between sites or sharing one: 2 O)", "farthest_move_of_the_struck_atom_Å": 5.26, "most_kinetic_energy_of_another_atom_eV": 2.4, "stored_energy_eV": 11.67, "fs": 374, "steps": 148, "drift_in_energy_as_percent_of_the_kick": 1.3}], "course_of_the_weakest_damaging_kick_in_r²SCAN": {"kick_eV": 35.7, "columns": ["fs", "the struck atom's distance from its site, Å", "its kinetic energy, eV", "the cell's potential energy, eV"], "rows": [[2.71, 0.55, 32.56, 3.14], [3.81, 0.77, 29.71, 5.93], [5.52, 1.08, 24.35, 10.9], [8.69, 1.56, 16.76, 16.01], [12.51, 2.07, 14.56, 15.55], [18.45, 2.83, 12.5, 17.64], [28.14, 3.84, 6.71, 23.48], [41.01, 4.79, 2.35, 25.29], [62.95, 4.98, 1.2, 24.39], [92.64, 4.89, 0.4, 22.36], [140.79, 4.9, 0.62, 22.31], [208.53, 5.14, 0.03, 20.11], [314.44, 4.93, 0.02, 17.89]], "highest_potential_energy": {"eV": 25.68, "as_percent_of_the_kick": 72, "fs": 44.2, "the_struck_atom's_distance_from_its_site_Å": 4.92}, "most_kinetic_energy_of_another_atom": {"element": "O", "eV": 2.43, "fs": 14.2}, "closest_approaches_Å": {"Al–Al": 2.3, "Al–O": 1.45, "O–O": 1.28}, "error_of_the_PAW_files_for_two_free_atoms_that_close_as_percent_of_the_kick": {"Al–O": 0.2, "O–O": 0.1}}, "what_it_leaves_in_r²SCAN": {"kick_eV": 35.7, "the_struck_atom_ends": "sharing a site of O with an atom of O, 5.1 Å from its start", "empty_sites": [{"element": "O", "from_the_struck_atom's_site_Å": 0.0}], "atoms_out_of_place": 2, "those_atoms": [{"atom": "the struck O (number 4)", "moved_Å": 5.06, "nearest_site": "O", "from_that_site_Å": 0.57, "from_the_nearest_empty_site_or_its_periodic_image_Å": 5.06, "shares_that_site_with_number": 139, "neighbours_Å": [["O", 1.42], ["Al", 1.83], ["Al", 1.83], ["Al", 1.97]]}, {"atom": "another O (number 139)", "moved_Å": 0.88, "nearest_site": "O", "from_that_site_Å": 0.88, "from_the_nearest_empty_site_or_its_periodic_image_Å": 4.49, "shares_that_site_with_number": 4, "neighbours_Å": [["O", 1.42], ["Al", 1.73], ["Al", 1.91]]}], "atoms_that_took_a_like_atom's_site": 0, "stored_energy_eV": 11.67, "stored_as_percent_of_the_kick": 33}, "energies_by_method": {"about": "Single points in VASP, without spin, on the r²SCAN structures from the kick of 35.7 eV, each less the perfect cell's energy in the same method. They show how far the methods agree on the energies behind the threshold, and aren't thresholds themselves.", "potential_energy_of_its_highest_frame": {"r²SCAN": {"eV": 25.68}, "PBEsol": {"eV": 24.12, "percent_over_r²SCAN": -6.1}, "RPBE": {"eV": 25.06, "percent_over_r²SCAN": -2.4}, "HSE06": {"eV": 25.7, "percent_over_r²SCAN": 0.1}, "with_other_settings": {"r²SCAN on four k-points": {"eV": 25.71, "percent_over_r²SCAN": 0.1}}, "the_methods_agree_on_its_sign": true}, "energy_stored_in_the_relaxed_damage": {"r²SCAN": {"eV": 11.67}, "PBEsol": {"eV": 10.86, "percent_over_r²SCAN": -7.0}, "RPBE": {"eV": 11.22, "percent_over_r²SCAN": -3.9}, "HSE06": {"eV": 11.4, "percent_over_r²SCAN": -2.3}, "with_other_settings": {"r²SCAN on four k-points": {"eV": 11.69, "percent_over_r²SCAN": 0.2}}, "the_methods_agree_on_its_sign": true}, "spin": "In r²SCAN, a start from parallel moments on the atoms around the damage finds no lower state with spin."}, "projectiles_from_r²SCAN's_threshold_for_any_damage": {"about": "The least energy with which each could hand a free atom of this element 34.2 eV, in one head-on collision. These aren't a real ion's thresholds: it loses energy on its way in and pushes on several atoms at once, but in a compound can hand on more by way of another element's atom.", "ions_eV": {"H": 153.0, "He": 53.4, "B": 35.5, "F": 34.5, "Ar": 41.9, "As": 59.0, "Xe": 88.3}, "electron_keV": 207.0}, "structures": {"about": "Lengths are in Å, positions are Cartesian, and atoms are counted from 0.", "primitive_cell": {"symbols": ["Al", "Al", "Al", "Al", "O", "O", "O", "O", "O", "O"], "cell": [[2.3763, 1.3719, 4.3244], [-2.3763, 1.3719, 4.3244], [0.0, -2.7439, 4.3244]], "positions": [[0.0, 0.0, 8.4078], [0.0, 0.0, 4.5653], [0.0, 0.0, 11.0518], [0.0, 0.0, 1.9213], [-0.9205, -1.3719, 5.4054], [0.9205, 1.3719, 7.5676], [1.6484, -0.1112, 5.4054], [-1.6484, 0.1112, 7.5676], [-0.7279, 1.4831, 5.4054], [0.7279, -1.4831, 7.5676]]}, "struck_atom_of_the_primitive_cell": 4, "supercell_in_primitive_vectors": [[2, -3, 0], [-3, 0, 2], [0, 2, -3]], "struck_atom_of_the_supercell": {"number": 4, "starts_at": [-5.671, -4.116, -3.243]}, "supercell_after_the_kick_of_35.7_eV": {"symbols": ["Al", "Al", "Al", "Al", "O", "O", "O", "O", "O", "O", "Al", "Al", "Al", "Al", "O", "O", "O", "O", "O", "O", "Al", "Al", "Al", "Al", "O", "O", "O", "O", "O", "O", "Al", "Al", "Al", "Al", "O", "O", "O", "O", "O", "O", "Al", "Al", "Al", "Al", "O", "O", "O", "O", "O", "O", "Al", "Al", "Al", "Al", "O", "O", "O", "O", "O", "O", "Al", "Al", "Al", "Al", "O", "O", "O", "O", "O", "O", "Al", "Al", "Al", "Al", "O", "O", "O", "O", "O", "O", "Al", "Al", "Al", "Al", "O", "O", "O", "O", "O", "O", "Al", "Al", "Al", "Al", "O", "O", "O", "O", "O", "O", "Al", "Al", "Al", "Al", "O", "O", "O", "O", "O", "O", "Al", "Al", "Al", "Al", "O", "O", "O", "O", "O", "O", "Al", "Al", "Al", "Al", "O", "O", "O", "O", "O", "O", "Al", "Al", "Al", "Al", "O", "O", "O", "O", "O", "O", "Al", "Al", "Al", "Al", "O", "O", "O", "O", "O", "O", "Al", "Al", "Al", "Al", "O", "O", "O", "O", "O", "O", "Al", "Al", "Al", "Al", "O", "O", "O", "O", "O", "O", "Al", "Al", "Al", "Al", "O", "O", "O", "O", "O", "O", "Al", "Al", "Al", "Al", "O", "O", "O", "O", "O", "O"], "cell": [[11.8813, -1.3719, -4.3244], [-7.1288, -9.6036, -4.3244], [-4.7525, 10.9755, -4.3244]], "positions": [[-4.76, -2.73, -0.24], [-4.8, -2.82, -4.03], [-4.76, -2.75, 2.4], [-4.75, -2.75, -6.71], [-6.94, -8.52, -1.09], [-3.84, -1.37, -1.09], [-3.1, -2.86, -3.25], [-6.4, -2.62, -1.09], [-5.48, -1.27, -3.24], [-4.02, -4.18, -1.08], [-4.75, -5.49, 4.09], [-4.72, -5.46, 0.23], [-4.75, -5.49, 6.72], [-4.78, -5.39, -2.45], [-5.66, -6.74, 1.21], [-3.84, -4.12, 3.24], [-3.09, -5.58, 1.09], [-6.42, -5.36, 3.28], [-5.48, -3.99, 1.08], [-4.01, -6.97, 3.26], [-7.14, 1.38, -0.25], [-7.12, 1.38, -4.09], [-7.12, 1.37, 2.39], [-7.07, 1.33, -6.73], [-8.05, 0.01, -3.26], [-6.21, 2.74, -1.09], [-5.48, 1.26, -3.24], [-8.78, 1.48, -1.1], [-7.87, 2.86, -3.26], [-6.4, -0.1, -1.09], [2.38, -6.85, -0.23], [2.36, -6.85, -4.08], [2.37, -6.86, 2.4], [2.38, -6.87, -6.72], [1.46, -8.23, -3.24], [3.29, -5.48, -1.08], [4.01, -6.95, -3.23], [0.74, -6.75, -1.08], [1.65, -5.37, -3.24], [3.1, -8.34, -1.06], [0.0, -2.75, -0.25], [0.0, -2.74, -4.08], [0.0, -2.77, 2.41], [0.0, -2.77, -6.71], [-0.91, -4.11, -3.24], [0.92, -1.36, -1.07], [1.65, -2.85, -3.24], [-1.65, -2.64, -1.09], [-0.73, -1.26, -3.24], [0.74, -4.22, -1.08], [0.0, -5.5, 4.09], [0.01, -5.48, 0.24], [0.0, -5.49, 6.72], [0.01, -5.48, -2.4], [-0.91, -6.86, 1.08], [0.92, -4.13, 3.25], [1.65, -5.6, 1.09], [-1.64, -5.39, 3.25], [-0.72, -4.01, 1.09], [0.73, -6.97, 3.24], [-2.38, 1.37, -0.24], [-2.38, 1.37, -4.08], [-2.38, 1.36, 2.41], [-2.38, 1.37, -6.72], [-3.3, 0.0, -3.25], [-1.45, 2.75, -1.08], [-0.73, 1.26, -3.24], [-4.02, 1.48, -1.09], [-3.11, 2.85, -3.24], [-1.65, -0.11, -1.09], [-2.43, -1.42, 4.08], [-2.4, -1.38, 0.22], [-2.39, -1.38, 6.74], [-2.38, -1.38, -2.41], [-3.3, -2.74, 1.08], [-1.58, -0.1, 3.21], [-0.75, -1.52, 1.05], [-4.06, -1.28, 3.25], [-3.12, 0.11, 1.06], [-1.65, -2.88, 3.25], [-4.75, 2.74, 4.08], [-4.75, 2.74, 0.24], [-4.73, 2.75, 6.73], [-4.75, 2.74, -2.4], [-5.67, 1.37, 1.08], [-3.84, 4.12, 3.24], [-3.1, 2.63, 1.08], [-6.38, 2.86, 3.23], [-5.48, 4.22, 1.08], [-4.03, 1.26, 3.24], [4.75, -2.74, -0.24], [4.75, -2.73, -4.09], [4.75, -2.75, 2.4], [4.75, -2.73, -6.73], [3.83, -4.11, -3.24], [5.67, -1.37, -1.08], [6.39, -2.85, -3.25], [3.11, -2.63, -1.08], [4.02, -1.26, -3.25], [5.48, -4.22, -1.08], [2.38, 1.38, -0.28], [2.38, 1.37, -4.09], [2.62, 1.44, 2.29], [2.36, 1.39, -6.75], [1.46, 0.0, -3.24], [3.31, 2.74, -1.1], [4.02, 1.26, -3.25], [0.73, 1.48, -1.09], [1.64, 2.85, -3.24], [3.11, -0.11, -1.08], [2.37, -1.35, 4.06], [2.38, -1.37, 0.24], [2.37, -1.37, 6.71], [2.38, -1.37, -2.4], [1.46, -2.74, 1.08], [3.36, -0.02, 3.2], [4.03, -1.49, 1.07], [0.71, -1.29, 3.23], [1.66, 0.14, 1.11], [3.11, -2.85, 3.24], [-0.01, 5.48, -0.25], [0.0, 5.49, -4.08], [-0.02, 5.5, 2.41], [0.0, 5.5, -6.72], [-0.92, 4.12, -3.23], [0.91, 6.84, -1.07], [1.65, 5.38, -3.23], [-1.65, 5.59, -1.08], [-0.73, 6.97, -3.24], [0.73, 4.01, -1.07], [0.0, 2.82, 4.14], [0.01, 2.73, 0.24], [0.0, 2.76, 6.77], [0.0, 2.74, -2.4], [-0.93, 1.35, 1.05], [0.92, 4.18, 3.25], [1.69, 2.66, 1.05], [-1.66, 2.87, 3.25], [-0.7, 4.23, 1.09], [1.43, 1.72, 3.52], [0.0, 0.0, 8.41], [-0.09, -0.07, 4.63], [0.0, 0.0, 11.04], [-0.03, -0.08, 1.84], [-0.95, -1.42, 5.43], [0.92, 1.37, 7.58], [1.61, -0.11, 5.39], [-1.65, 0.1, 7.57], [-0.72, 1.49, 5.45], [0.73, -1.48, 7.56], [-2.38, 6.87, 4.09], [-2.38, 6.86, 0.24], [-2.37, 6.87, 6.73], [-2.37, 6.86, -2.4], [-3.29, 5.48, 1.08], [-1.46, 8.24, 3.23], [-0.72, 6.74, 1.08], [-4.02, 6.97, 3.24], [-3.11, 8.34, 1.08], [-1.65, 5.39, 3.24], [7.14, -1.4, 4.08], [7.13, -1.38, 0.24], [7.13, -1.37, 6.72], [7.12, -1.37, -2.41], [6.21, -2.75, 1.09], [8.05, 0.0, 3.25], [8.77, -1.49, 1.09], [5.51, -1.28, 3.24], [6.42, 0.1, 1.07], [7.86, -2.87, 3.25], [4.75, 5.49, -0.24], [4.75, 5.47, -4.08], [4.76, 5.49, 2.4], [4.75, 5.49, -6.72], [3.83, 4.11, -3.24], [5.67, 6.85, -1.08], [6.4, 5.37, -3.24], [3.1, 5.58, -1.08], [4.01, 6.95, -3.24], [5.49, 4.01, -1.09], [4.8, 2.76, 4.09], [4.78, 2.76, 0.21], [4.75, 2.74, 6.73], [4.76, 2.74, -2.42], [3.91, 1.36, 1.03], [5.71, 4.13, 3.24], [6.41, 2.64, 1.08], [3.24, 2.96, 3.19], [4.04, 4.24, 1.06], [5.51, 1.26, 3.24]]}}, "run_times": ["r²SCAN relaxation of the crystal's own cell in VASP (10 atoms): 78 s on 16 vCPUs (AMD EPYC).", "r²SCAN relaxation in VASP (190 atoms): 475 s on 32 vCPUs (AMD EPYC).", "a leg of a r²SCAN trajectory in VASP, 15 runs (190 atoms): 251 to 3,853 s each on 32 vCPUs (AMD EPYC, Intel Xeon).", "r²SCAN relaxation after a trajectory, in VASP (190 atoms): 514 s on 32 vCPUs (AMD EPYC).", "single points in VASP (r²SCAN, PBEsol, RPBE), 3 runs (190 atoms): 118 to 380 s each on 32 vCPUs (AMD EPYC, Intel Xeon).", "single point in VASP (r²SCAN), 4 runs (190 atoms): 140 to 1,192 s each on 32 vCPUs (AMD EPYC, Intel Xeon).", "single points in VASP (r²SCAN, HSE06), 3 runs (190 atoms): 746 to 1,596 s each on 32 vCPUs (AMD EPYC, Intel Xeon).", "r²SCAN single point in VASP, with Bader's charges by critic2 (190 atoms): 174 s on 32 vCPUs (AMD EPYC)."]}